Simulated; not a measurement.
{"formula": "Sr5TeSe4", "space_group": "I4/m", "property": "electronic permittivity and Born charges", "method": {"name": "HSE06 perturbation theory, with the ions held, on the structure from r²SCAN+rVV10", "program": "dft", "known_error": "In our tests of HSE06 on 19 crystals without moments, the electronic permittivity was typically 2% from the measured one, and at worst 35% too low."}, "notes": ["The indices and the reflectance, at normal incidence, hold well below the gap and above the vibrations, and the polarisability is by Clausius and Mossotti's relation. A single permittivity is a mean over directions, and the single index and the reflectance follow from the mean electronic permittivity. The principal indices are listed lowest first, and the birefringence is their spread.", "Tensors have x along a and y in the plane of a and b, and a Born tensor is that of the atom at its site's listed position, with a row for each direction of the field. An element's sites are numbered in the structure's order.", "The structure's stability wasn't tested in HSE06.", "The values leave out spin–orbit coupling.", "The remaining notes are on the crystal's structure and ground state.", "The gap in r²SCAN+rVV10 is typically 20 to 30% too narrow, by our tests.", "With spin–orbit coupling a gap in r²SCAN+rVV10 is usually too narrow, so it needn't be nearer the real one than the gap without."], "structure": {"cell": {"a": 10.001, "c": 6.344}, "sites": [["Sr", "2a", 0, 0, 0], ["Sr", "8h", 0.1907, 0.3953, 0], ["Te", "2b", 0, 0, 0.5], ["Se", "8h", 0.1025, 0.6991, 0]], "relaxed_in": "r²SCAN+rVV10", "starting_structure": "a calculated one from the Alexandria database"}, "values": {"electronic_permittivity": 4.81, "refractive_index": 2.19, "principal_refractive_indices": [2.19, 2.195, 2.195], "birefringence": 0.005, "reflectance_below_the_gap": 0.14, "electronic_polarisability_Å3_per_formula_unit": 42.4, "electronic_permittivity_tensor": [[4.82, 0, 0], [0, 4.82, 0], [0, 0, 4.8]], "born_charges_e": [{"site": "Sr1", "mean": 2.32, "tensor": [[2.27, 0, 0], [0, 2.27, 0], [0, 0, 2.41]]}, {"site": "Sr2", "mean": 2.34, "tensor": [[2.37, 0.02, 0], [0.03, 2.35, 0], [0, 0, 2.31]]}, {"site": "Te", "mean": -2.17, "tensor": [[-2.15, -0.01, 0], [0.01, -2.15, 0], [0, 0, -2.22]]}, {"site": "Se", "mean": -2.38, "tensor": [[-2.4, 0, 0], [-0.01, -2.38, 0], [0, 0, -2.36]]}]}, "ground_state": {"method": "r²SCAN+rVV10", "program": "dft", "energy_above_hull_meV_per_atom": 18, "magnetic_order": "none"}, "notes_on_the_results": {"notes": ["The DFT code puts the error of ε∞ from its k-points at 0.2, or 4.2% of its mean, which is within the 5% that we allow."]}, "run_times": {"this_property": ["HSE06 single point (10 atoms, 3×3×3 k-mesh): 15 s on 16 vCPUs (AMD EPYC).", "HSE06 DFPT permittivity and Born charges with their ground state (10 atoms, 3×3×3 k-mesh, 4×4×4 k-mesh for the field's response in a reduced basis, 2×2×2 k-mesh for the exact exchange in that response): 14 min on 32 vCPUs (AMD EPYC).", "Together these used 7.3 vCPU-hours."]}}